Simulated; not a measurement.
{"formula": "SrLa2TeO7", "space_group": "P2_1/c", "property": "refractive index and optical absorption", "method": {"name": "r²SCAN by independent particles, moved to HSE06's gap, without excitons, local fields, phonons or spin–orbit coupling", "program": "dft", "known_error": "In our tests on 54 crystals with direct gaps over 1.2 eV, it missed the refractive index measured below the gap by 3% on average, while Abbe numbers were about a quarter too high, and absorption near the edge was often only half the measured."}, "notes": ["If p, d or f levels of Te form a band edge, spin–orbit coupling mixes them, which can brighten a weak or forbidden transition, though not one that parity forbids, and can shrink the spread between polarisations. r²SCAN misplaces the f levels of La, so the transitions from or to them are unreliable.", "The remaining notes are on the crystal's structure and ground state.", "The gap in r²SCAN is typically 20 to 30% too narrow, by our tests."], "values": {"refractive_index_at_long_wavelengths": 1.95, "electronic_permittivity": 3.8, "refractive_index_at_589_nm": 1.98, "refractive_index_at_589_nm_by_polarisation": {"at 5° from a": 1.98, "along b": 1.98, "nearly perpendicular to the ab plane": 1.99}, "birefringence_at_long_wavelengths": 0.013, "birefringence_at_589_nm": 0.014, "abbe_number": 43, "onset_of_direct_absorption_at_1_per_μm_eV": 5.15, "onset_above_band_gap_eV": 0.34, "onset_of_direct_absorption_at_10_per_μm_eV": 5.78, "direct_absorption_at_589_nm_per_μm": 0, "efficiency_of_an_ideal_solar_cell_0.5_μm_thick_by_direct_absorption_percent": 0.0}, "structure": {"cell": {"a": 8.896, "b": 5.767, "c": 12.8, "beta": 105.25}, "sites": [["Sr", "4e", 0.0079, 0.0266, 0.3626], ["La", "4e", 0.298, 0.5191, 0.4203], ["La", "4e", 0.4319, 0.0084, 0.6303], ["Te", "4e", 0.2131, 0.0395, 0.1655], ["O", "4e", 0.002, 0.5387, 0.337], ["O", "4e", 0.1819, 0.2529, 0.5397], ["O", "4e", 0.1969, 0.7338, 0.5753], ["O", "4e", 0.2403, 0.1735, 0.7475], ["O", "4e", 0.2587, 0.6327, 0.8003], ["O", "4e", 0.435, 0.0455, 0.1778], ["O", "4e", 0.4929, 0.24, 0.4907]], "relaxed_in": "r²SCAN", "starting_structure": "a guess, made by putting other elements into another crystal's structure, and relaxing or resizing it with learned potentials"}, "ground_state": {"method": "r²SCAN", "program": "dft", "energy_above_hull_meV_per_atom": 0, "magnetic_order": "none"}, "notes_on_the_results": {"notes": ["Every transition is moved up by 1.05 eV, which makes the least direct gap 4.91 eV, as in HSE06. The band gap in HSE06 is 4.82 eV, and without phonons nothing is absorbed between the two.", "The transition across r²SCAN's least direct gap, at Γ, is weak: its Kane energy 2|p|²/m is 0.29 eV, as a mean over polarisations. The first transition at that point whose mean Kane energy is 1 eV or more lies 0.55 eV higher.", "Some polarisation reaches 1 per μm at 4.95 eV, and at 5.32 eV all of them do, a spread of 0.37 eV. The first polarisation lies at 35° from a and the last at 37° from c, 77° apart.", "Up to 12 eV, the mean ε₂, smoothed by 0.1 eV, has a peak of 8.4 at 10.3 eV.", "The onsets share the error of HSE06's gap. In our tests on crystals other than halides to which it gave 4 to 6 eV, HSE06 missed 14 measured band gaps by 0.4 eV on average, nearly always too narrow, and 28 edges of absorption by as much, either way."]}, "run_times": {"this_property": ["HSE06 single point with band energies (44 atoms, 12 k-points, bands at 7 k-points): 69 s on 16 vCPUs (AMD EPYC).", "r²SCAN single point with independent-particle optics (44 atoms, 36 k-points, 18-point k-mesh for the optics, 430 bands, k·p interpolation between the k-points): 88 s on 16 vCPUs (AMD EPYC).", "r²SCAN single point with independent-particle optics (44 atoms, 36 k-points, 1 k-point for the optics, 193 empty bands): 42 s on 16 vCPUs (AMD EPYC).", "Together these used 53 vCPU-minutes."]}}